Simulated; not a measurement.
{"formula": "SrYAuTe2Se", "space_group": "Cmcm", "property": "refractive index and optical absorption", "method": {"name": "r²SCAN+rVV10 by independent particles, moved to HSE06's gap, without excitons, local fields, phonons or spin–orbit coupling", "program": "dft", "known_error": "In our tests on 54 crystals with direct gaps over 1.2 eV, it missed the refractive index measured below the gap by 3% on average, while Abbe numbers were about a quarter too high, and absorption near the edge was often only half the measured."}, "notes": ["If p, d or f levels of Au and Te form a band edge, spin–orbit coupling mixes them, which can brighten a weak or forbidden transition, though not one that parity forbids, and can shrink the spread between polarisations.", "The onsets share the error of HSE06's gap. In our tests on 150 semiconductors to which it gave 1 to 4 eV, HSE06 missed the measured gap by 0.3 eV on average, and was up to about 1 eV too narrow in ionic ones.", "The remaining notes are on the crystal's structure and ground state.", "Without spin–orbit coupling, a narrow gap in r²SCAN+rVV10 of a compound of Sb, Te, Hg or Tl can be too wide as well as too narrow.", "With spin–orbit coupling a gap in r²SCAN+rVV10 is usually too narrow, so it needn't be nearer the real one than the gap without."], "caution": "Some of these results are doubtful; see the notes after them.", "values": {"refractive_index_at_long_wavelengths": 2.94, "electronic_permittivity": 8.67, "refractive_index_at_589_nm": 3.48, "refractive_index_at_589_nm_by_polarisation": {"along a": 3.58, "along b": 3.52, "along c": 3.33}, "birefringence_at_long_wavelengths": 0.072, "birefringence_at_589_nm": 0.253, "abbe_number": null, "onset_of_direct_absorption_at_1_per_μm_eV": 1.87, "onset_above_band_gap_eV": 0.49, "onset_of_direct_absorption_at_10_per_μm_eV": 2.54, "direct_absorption_at_589_nm_per_μm": 4.2, "efficiency_of_an_ideal_solar_cell_0.5_μm_thick_by_direct_absorption_percent": 19.2}, "structure": {"cell": {"a": 4.325, "b": 14.495, "c": 10.779}, "sites": [["Sr", "4c", 0, 0.2606, 0.25], ["Y", "4a", 0, 0, 0], ["Au", "4c", 0, 0.5267, 0.25], ["Te", "8f", 0, 0.3523, 0.5553], ["Se", "4c", 0, 0.9185, 0.25]], "relaxed_in": "r²SCAN+rVV10", "starting_structure": "a calculated one from the Open Quantum Materials Database"}, "ground_state": {"method": "r²SCAN+rVV10", "program": "dft", "energy_above_hull_meV_per_atom": 63, "magnetic_order": "none"}, "notes_on_the_results": {"notes": ["Every transition is moved up by 0.41 eV, which makes the least direct gap 1.47 eV, as in HSE06. The band gap in HSE06 is 1.38 eV, and without phonons nothing is absorbed between the two.", "The transition across r²SCAN+rVV10's least direct gap, at Γ, is weak: its Kane energy 2|p|²/m is 0.19 eV, as a mean over polarisations (0.57 along a, 0.00 along b and 0.00 along c). The first transition at that point whose mean Kane energy is 1 eV or more lies 0.39 eV higher.", "Direct absorption that is under 1 per μm, but can still matter in a thick piece, begins at the least direct gap of 1.47 eV.", "Some polarisation reaches 1 per μm at 1.86 eV, and at 1.94 eV all of them do, a spread of 0.08 eV. By axis, it is first reached at 1.87 eV along a, 1.86 eV along b and 1.94 eV along c.", "Up to 8 eV, the mean ε₂, smoothed by 0.1 eV, has peaks of 13 at 3.6 eV and 13 at 4.2 eV.", "Light of 589 nm lies above the direct gap, so the index there is the real part of a complex one, which we haven't tested and which can change fast with the wavelength. The mean index rises by 0.2073 from 656 to 486 nm, for an Abbe number of 11.9, which doesn't count, since the crystal absorbs at or near those wavelengths.", "Sunlight (AM1.5G) offers 33.5 mA/cm² above the band gap of 1.38 eV, of which a film 500 nm thick on a mirror, with no reflection at its front, absorbs 19.5 by direct transitions. With only the radiative loss of a perfect absorber with that gap, a film's efficiency would be 19.2%.", "Spin–orbit coupling, which is left out, narrows the least direct gap by 0.15 eV, and may move the onsets by as much."]}, "run_times": {"this_property": ["HSE06 single point with band energies (12 atoms, 60 k-points, bands at 2 k-points): 41 s on 16 vCPUs (AMD EPYC).", "r²SCAN+rVV10 single point with independent-particle optics (12 atoms, 81 k-points, 169 bands, k·p interpolation between the k-points): 2.2 min on 4 vCPUs (AMD EPYC).", "r²SCAN+rVV10 single point with independent-particle optics (12 atoms, 81 k-points, 1 k-point for the optics, 39 empty bands): 40 s on 4 vCPUs (AMD EPYC).", "Together these used 22 vCPU-minutes."]}}